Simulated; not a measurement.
{"material": "monolayer phosphorene on NiAl(110)", "family": "contacts to monolayer semiconductors", "design": {"channel": "phosphorene", "contact": "NiAl", "face": null}, "system": "monolayer phosphorene on NiAl(110)", "channel": "phosphorene", "contact": "NiAl", "contact_structure": "B2", "contact_face": "(110)", "method": "One unstrained sheet on a slab of the contact, relaxed in r²SCAN+rVV10 by our DFT code, with 0.1 eV of Gaussian smearing, from a structure that the learned potential PET-MAD had chosen and relaxed. The free sheet's HSE06 band edges, with spin–orbit shifts from r²SCAN in VASP, are placed by the electrostatic potential at the sheet's innermost atoms. The values are the cells' weighted mean.", "check_against_measurements": {"summary": "Against published spectra of 18 monolayers on clean conductors (such as those of Bruix et al.), hole barriers were 0.20 eV off (root mean square, and 0.64 at worst), and the change from one channel to another 0.13 eV off, while three monolayer transistors' electron barriers (Xing et al. and Liu et al.) were 0.16 to 0.63 eV under the calculated ones. The change from one contact to another is much less sure: in those spectra it was 0.23 eV off, no better than predicting no change (0.20), and in devices, mostly of thicker flakes that were calculated as one sheet, it was 0.34 eV off against 0.42, a gain that rests on one laboratory's series, with only 5 of 14 large calculated changes measured at half their size or more. One more measured contact gave no result, as its relaxation didn't settle. A later comparison, with one spectrum each of MoSSe, WSSe, PtTe₂, phosphorene, arsenene and PbI₂ (such as that of Sakano et al.), was worse: their hole barriers were 0.38 eV off (0.73 for phosphorene), and a change of channel 0.41 eV, against 0.73 for predicting none. Beyond those, only the dichalcogenides of Mo and W, PtSe₂, InSe and GaSe were compared. The other properties, the metallic compounds and most of the other contacts weren't.", "properties": {"electron barrier": {"bar": "missed, with an error of 0.23 eV in a change of contact in spectra, against 0.20 for predicting no change, though it met the bar in devices and, over all the spectra, for a change of channel", "least_change_taken_as_resolved": "0.45 eV"}, "hole barrier": {"bar": "missed, with an error of 0.23 eV in a change of contact in spectra, against 0.20 for predicting no change, though it met the bar in devices and, over all the spectra, for a change of channel", "least_change_taken_as_resolved": "0.45 eV"}}, "failed": {"a barrier's change between two contacts, against spectra": "an error in a change of 0.23 eV, against a bar of 0.40 and 0.20 for predicting no change, though it beat that against devices"}}, "limits": "This is an ideal, clean and static contact to an undoped sheet, unlike a metal that is evaporated straight onto one. The free sheet's edges are moved rigidly, which leaves out the contact's screening of the gap and the mixing of their states. Barriers read from transistors can be far lower. Only pure Fe, Co and Ni have spin, and no charge density wave is looked for, though a contact's free top layer can relax into one. The sheet can shift one thin slab's work function by up to about 0.3 eV.", "caution": "Some of these results are doubtful; see the notes after them.", "definitions": "The electron barrier is the sheet's conduction edge less the Fermi level, and the hole barrier the Fermi level less its valence edge. The spacing is between the two facing planes of atoms. The work of separation parts the two without letting either relax.", "free_sheet": {"structure": "black phosphorus", "lattice_A": [3.287, 4.587], "ionisation_energy_eV": 5.432, "electron_affinity_eV": 3.915}, "values": {"electron_barrier_eV": 0.445, "hole_barrier_eV": 1.073, "work_function_of_slab_underside_eV": 4.881, "vacuum_level_change_on_adding_sheet_eV": -0.27, "rigid_work_of_separation_J_per_m2": 1.446, "spacing_between_outer_planes_A": 2.281}, "cells": [{"contact_thickness": "5 planes", "contact_strains": [-0.0037, -0.0169], "area_A2": 45.22, "weight": 0.5, "values": {"electron_barrier_eV": 0.432, "hole_barrier_eV": 1.086, "work_function_of_slab_underside_eV": 4.875, "vacuum_level_change_on_adding_sheet_eV": -0.283, "rigid_work_of_separation_J_per_m2": 1.453, "spacing_between_outer_planes_A": 2.28}, "largest_force_eV_per_A": 0.018, "structure_from_learned_potential": {"cell_A": [[3.287, 4.587, 0.0], [-6.573, 4.587, 0.0], [0.0, 0.0, 26.843]], "symbols": ["P", "P", "P", "P", "P", "P", "P", "P", "P", "P", "P", "P", "Al", "Al", "Al", "Al", "Ni", "Ni", "Ni", "Ni", "Al", "Al", "Al", "Al", "Ni", "Ni", "Ni", "Ni", "Al", "Al", "Al", "Al", "Ni", "Ni", "Ni", "Ni", "Al", "Al", "Al", "Al", "Ni", "Ni", "Ni", "Ni", "Al", "Al", "Al", "Al", "Ni", "Ni", "Ni", "Ni"], "positions_A": [[-3.317, 9.636, 19.843], [-1.594, 11.004, 19.841], [-1.644, 11.896, 17.783], [-3.181, 13.424, 17.403], [0.056, 5.09, 19.513], [1.677, 6.551, 19.515], [1.752, 7.353, 17.329], [-0.099, 8.709, 17.331], [-0.012, 9.503, 19.527], [1.604, 10.969, 19.512], [1.549, 11.805, 17.401], [0.013, 13.334, 17.779], [-1.648, 4.61, 15.1], [1.654, 2.257, 15.277], [-3.282, 2.269, 15.098], [-0.01, 0.033, 15.274], [-0.909, 2.287, 15.235], [-4.019, 4.59, 15.235], [0.748, 4.575, 15.262], [-2.388, 6.889, 15.258], [-3.287, 5.733, 13.192], [0.0, 3.44, 13.192], [-4.93, 3.44, 13.192], [-1.643, 1.147, 13.192], [-2.465, 3.44, 13.184], [0.822, 1.147, 13.184], [-0.822, 5.733, 13.184], [2.465, 3.44, 13.184], [1.643, 2.293, 11.149], [-1.643, 4.586, 11.149], [0.0, 0.0, 11.149], [-3.287, 2.293, 11.149], [-4.108, 4.586, 11.143], [-0.822, 2.293, 11.143], [-2.465, 6.88, 11.143], [0.822, 4.586, 11.143], [0.0, 3.44, 9.096], [-3.287, 5.733, 9.096], [-1.643, 1.147, 9.096], [-4.93, 3.44, 9.096], [0.822, 1.147, 9.145], [-2.465, 3.44, 9.145], [2.465, 3.44, 9.145], [-0.822, 5.733, 9.145], [-1.643, 4.586, 7.0], [1.643, 2.293, 7.0], [-3.287, 2.293, 7.0], [0.0, 0.0, 7.0], [-0.822, 2.293, 7.153], [-4.108, 4.586, 7.153], [0.822, 4.586, 7.153], [-2.465, 6.88, 7.153]]}, "structure_after_dft": {"cell_A": [[3.287, 4.587, 0.0], [-6.573, 4.587, 0.0], [0.0, 0.0, 26.843]], "symbols": ["P", "P", "P", "P", "P", "P", "P", "P", "P", "P", "P", "P", "Al", "Al", "Al", "Al", "Ni", "Ni", "Ni", "Ni", "Al", "Al", "Al", "Al", "Ni", "Ni", "Ni", "Ni", "Al", "Al", "Al", "Al", "Ni", "Ni", "Ni", "Ni", "Al", "Al", "Al", "Al", "Ni", "Ni", "Ni", "Ni", "Al", "Al", "Al", "Al", "Ni", "Ni", "Ni", "Ni"], "positions_A": [[-3.321, 9.628, 19.835], [-1.604, 11.008, 19.836], [-1.654, 11.899, 17.736], [-3.195, 13.447, 17.422], [0.043, 5.06, 19.581], [1.665, 6.536, 19.558], [1.756, 7.336, 17.308], [-0.108, 8.714, 17.307], [-0.016, 9.515, 19.559], [1.605, 10.99, 19.582], [1.557, 11.776, 17.422], [0.016, 13.323, 17.736], [-1.654, 4.606, 15.1], [1.657, 2.264, 15.259], [-3.275, 2.274, 15.099], [-0.011, 0.028, 15.259], [-0.888, 2.301, 15.215], [-4.039, 4.578, 15.214], [0.732, 4.568, 15.26], [-2.373, 6.897, 15.26], [-3.287, 5.733, 13.187], [0.0, 3.44, 13.187], [-4.93, 3.44, 13.187], [-1.643, 1.147, 13.187], [-2.465, 3.44, 13.179], [0.822, 1.147, 13.179], [-0.822, 5.733, 13.179], [2.465, 3.44, 13.179], [1.643, 2.293, 11.154], [-1.643, 4.586, 11.154], [0.0, 0.0, 11.154], [-3.287, 2.293, 11.154], [-4.108, 4.586, 11.138], [-0.822, 2.293, 11.138], [-2.465, 6.88, 11.138], [0.822, 4.586, 11.138], [0.0, 3.44, 9.119], [-3.287, 5.733, 9.119], [-1.643, 1.147, 9.119], [-4.93, 3.44, 9.119], [0.822, 1.147, 9.132], [-2.465, 3.44, 9.132], [2.465, 3.44, 9.132], [-0.822, 5.733, 9.132], [-1.643, 4.586, 6.992], [1.643, 2.293, 6.992], [-3.287, 2.293, 6.992], [0.0, 0.0, 6.992], [-0.822, 2.293, 7.2], [-4.108, 4.586, 7.2], [0.822, 4.586, 7.2], [-2.465, 6.88, 7.2]]}}, {"contact_thickness": "6 planes", "contact_strains": [-0.0037, -0.0169], "area_A2": 45.22, "weight": 0.5, "values": {"electron_barrier_eV": 0.457, "hole_barrier_eV": 1.06, "work_function_of_slab_underside_eV": 4.888, "vacuum_level_change_on_adding_sheet_eV": -0.257, "rigid_work_of_separation_J_per_m2": 1.44, "spacing_between_outer_planes_A": 2.282}, "largest_force_eV_per_A": 0.025, "structure_from_learned_potential": {"cell_A": [[3.287, 4.587, 0.0], [-6.573, 4.587, 0.0], [0.0, 0.0, 28.88]], "symbols": ["P", "P", "P", "P", "P", "P", "P", "P", "P", "P", "P", "P", "Al", "Al", "Al", "Al", "Ni", "Ni", "Ni", "Ni", "Al", "Al", "Al", "Al", "Ni", "Ni", "Ni", "Ni", "Al", "Al", "Al", "Al", "Ni", "Ni", "Ni", "Ni", "Al", "Al", "Al", "Al", "Ni", "Ni", "Ni", "Ni", "Al", "Al", "Al", "Al", "Ni", "Ni", "Ni", "Ni", "Al", "Al", "Al", "Al", "Ni", "Ni", "Ni", "Ni"], "positions_A": [[-0.014, 9.504, 21.567], [1.604, 10.968, 21.548], [1.547, 11.806, 19.438], [0.012, 13.335, 19.816], [3.256, 5.05, 21.88], [4.979, 6.419, 21.878], [4.93, 7.309, 19.82], [3.392, 8.837, 19.437], [3.342, 9.676, 21.548], [4.962, 11.138, 21.553], [5.036, 11.939, 19.368], [3.187, 13.296, 19.37], [-1.648, 4.61, 17.137], [1.654, 2.257, 17.313], [-3.281, 2.269, 17.134], [-0.01, 0.034, 17.311], [-0.909, 2.287, 17.274], [-4.02, 4.589, 17.273], [0.747, 4.575, 17.298], [-2.388, 6.889, 17.296], [-3.287, 5.733, 15.231], [0.0, 3.44, 15.231], [-4.93, 3.44, 15.231], [-1.643, 1.147, 15.231], [-2.465, 3.44, 15.22], [0.822, 1.147, 15.22], [-0.822, 5.733, 15.22], [2.465, 3.44, 15.22], [1.643, 2.293, 13.182], [-1.643, 4.586, 13.182], [0.0, 0.0, 13.182], [-3.287, 2.293, 13.182], [-4.108, 4.586, 13.189], [-0.822, 2.293, 13.189], [-2.465, 6.88, 13.189], [0.822, 4.586, 13.189], [0.0, 3.44, 11.153], [-3.287, 5.733, 11.153], [-1.643, 1.147, 11.153], [-4.93, 3.44, 11.153], [0.822, 1.147, 11.139], [-2.465, 3.44, 11.139], [2.465, 3.44, 11.139], [-0.822, 5.733, 11.139], [-1.643, 4.586, 9.093], [1.643, 2.293, 9.093], [-3.287, 2.293, 9.093], [0.0, 0.0, 9.093], [-0.822, 2.293, 9.147], [-4.108, 4.586, 9.147], [0.822, 4.586, 9.147], [-2.465, 6.88, 9.147], [-3.287, 5.733, 7.0], [0.0, 3.44, 7.0], [-4.93, 3.44, 7.0], [-1.643, 1.147, 7.0], [-2.465, 3.44, 7.151], [0.822, 1.147, 7.151], [-0.822, 5.733, 7.151], [2.465, 3.44, 7.151]]}, "structure_after_dft": {"cell_A": [[3.287, 4.587, 0.0], [-6.573, 4.587, 0.0], [0.0, 0.0, 28.88]], "symbols": ["P", "P", "P", "P", "P", "P", "P", "P", "P", "P", "P", "P", "Al", "Al", "Al", "Al", "Ni", "Ni", "Ni", "Ni", "Al", "Al", "Al", "Al", "Ni", "Ni", "Ni", "Ni", "Al", "Al", "Al", "Al", "Ni", "Ni", "Ni", "Ni", "Al", "Al", "Al", "Al", "Ni", "Ni", "Ni", "Ni", "Al", "Al", "Al", "Al", "Ni", "Ni", "Ni", "Ni", "Al", "Al", "Al", "Al", "Ni", "Ni", "Ni", "Ni"], "positions_A": [[-0.013, 9.524, 21.602], [1.608, 10.993, 21.634], [1.565, 11.777, 19.459], [0.017, 13.322, 19.763], [3.256, 5.036, 21.864], [4.965, 6.426, 21.865], [4.918, 7.312, 19.764], [3.37, 8.859, 19.459], [3.327, 9.644, 21.632], [4.949, 11.113, 21.599], [5.035, 11.914, 19.343], [3.186, 13.309, 19.342], [-1.656, 4.61, 17.141], [1.66, 2.261, 17.294], [-3.272, 2.27, 17.141], [-0.015, 0.031, 17.294], [-0.888, 2.308, 17.24], [-4.039, 4.571, 17.239], [0.728, 4.563, 17.284], [-2.371, 6.903, 17.283], [-3.287, 5.733, 15.219], [0.0, 3.44, 15.219], [-4.93, 3.44, 15.219], [-1.643, 1.147, 15.219], [-2.465, 3.44, 15.22], [0.822, 1.147, 15.22], [-0.822, 5.733, 15.22], [2.465, 3.44, 15.22], [1.643, 2.293, 13.185], [-1.643, 4.586, 13.185], [0.0, 0.0, 13.185], [-3.287, 2.293, 13.185], [-4.108, 4.586, 13.187], [-0.822, 2.293, 13.187], [-2.465, 6.88, 13.187], [0.822, 4.586, 13.187], [0.0, 3.44, 11.16], [-3.287, 5.733, 11.16], [-1.643, 1.147, 11.16], [-4.93, 3.44, 11.16], [0.822, 1.147, 11.141], [-2.465, 3.44, 11.141], [2.465, 3.44, 11.141], [-0.822, 5.733, 11.141], [-1.643, 4.586, 9.118], [1.643, 2.293, 9.118], [-3.287, 2.293, 9.118], [0.0, 0.0, 9.118], [-0.822, 2.293, 9.142], [-4.108, 4.586, 9.142], [0.822, 4.586, 9.142], [-2.465, 6.88, 9.142], [-3.287, 5.733, 6.996], [0.0, 3.44, 6.996], [-4.93, 3.44, 6.996], [-1.643, 1.147, 6.996], [-2.465, 3.44, 7.197], [0.822, 1.147, 7.197], [-0.822, 5.733, 7.197], [2.465, 3.44, 7.197]]}}], "notes_on_the_results": {"notes": ["the sheet is chemically bound, by over 1 J/m², so mixed states may lie in its gap, and the barriers only say where the free sheet's edges would lie"]}, "run_times": ["starting structure from the learned potential PET-MAD, 2 runs (52 to 60 atoms): 44 to 47 s each on 16 vCPUs (AMD EPYC).", "r²SCAN+rVV10 relaxation in our DFT code, 2 runs (52 to 60 atoms): 170 to 172 s each on 16 vCPUs (AMD EPYC, Intel Xeon).", "r²SCAN+rVV10 single point in our DFT code, 2 runs (52 to 60 atoms): 108 to 399 s each on 16 vCPUs (AMD EPYC, Intel Xeon).", "r²SCAN+rVV10 single points on the whole and its two parts in our DFT code, 2 runs (52 to 60 atoms): 123 to 161 s each on 16 vCPUs (AMD EPYC, Intel Xeon)."]}